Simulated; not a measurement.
{"formula": "CoO2", "space_group": "C2/m", "property": "lattice thermal conductivity", "of": {"temperature_K": 600}, "method": {"name": "the phonons' Boltzmann equation with three-phonon, four-phonon and isotope scattering but none by spins, and wave-like tunnelling between branches, on forces from r²SCAN+U+rVV10", "program": "The DFT code, phono3py 4.13 and FourPhonon 1.3, with our own scripts for the force constants", "known_error": "In our test of r²SCAN+rVV10 near 300 K on 14 crystals of layers or chains, and none of molecules, it was typically a factor of 1.4 from the measured value, and mostly too high. None of those was a metal or a magnet, or held hydrogen."}, "notes": ["The conductivity is a mean over directions, for the perfect lattice as it is at 0 K, whether or not that survives to this temperature.", "The force constants were fitted to the forces in 156 randomly displaced supercells, with Born charges found by perturbation theory with PBEsol+U, on the crystal as relaxed in that, with a U of 3.32 eV on Co.", "Across weak bonds the value is the least sure: in three layered crystals, other random supercells moved it by 11 to 24%, and the ratio of the best direction to the worst by up to 37%.", "The forces are those of the antiferromagnetic state that was calculated, at 0 K. Heat that the spins carry is left out, and so is their scattering of phonons. That scattering would lower the lattice's part, above all where the spins are disordered. In our test at 300 K, MnF₂, MnO and MnTe, and NiO and Fe₂O₃ with a U, came out at 0.7 to 1.4 times their measured conductivities, but Cr₂O₃ at 3.4 times.", "The strongest bonds set the cubic forces' share, which says little of a loosely held atom.", "The carriers' medians are weighted by the heat that each mode carries, and that of the free path needn't be the product of the other two. These medians follow whichever modes still carry the heat, so more scattering can raise them.", "The carriers' speed along a direction is only its part that way, and the figures that name no direction are of the mean.", "Branches are counted from the lowest at each wavevector.", "The phonons' mesh has 6,006 wavevectors, and a listed mode's share of the heat is that of all its equivalent wavevectors together. The modes nearest Γ also stand for the longer waves that the mesh misses, so their shares, and those of the lowest frequencies, depend on the mesh.", "The grains' walls are taken to scatter every phonon. The values by axis within one grain have the bulk crystal's tunnelling.", "The heat capacity and the diffusivity too are the vibrations' alone.", "Wavevectors q are in the reciprocal axes of the conventional cell.", "The remaining notes are on the crystal's structure and ground state.", "In our tests on oxides, the gap in r²SCAN with a U missed measured ones by 0.5 eV on average, and was about as often too wide as too narrow.", "r²SCAN+U+rVV10 can choose the wrong magnetic order, or give one to a crystal that really has none."], "caution": "The crystal's structure or ground state is in some doubt; see the notes after the results.", "values": {"conductivity_W_per_m_K": 61, "conductivity_by_axis_W_per_m_K": {"a": 97, "b": 82, "c": 35}, "principal_conductivities_W_per_m_K": [1.9, 82, 97], "isotopically_pure_conductivity_W_per_m_K": 61, "conductivity_in_100_nm_grains_W_per_m_K": 40, "conductivity_by_axis_within_one_100_nm_grain_W_per_m_K": {"a": 64, "b": 54, "c": 23}, "frequency_below_which_heat_is_carried_in_100_nm_grains_cm-1": {"50%": 193, "90%": 398}, "percent_of_heat_by_the_lowest_three_branches_in_100_nm_grains": 90, "lattice_thermal_diffusivity_mm2_per_s": 16, "isochoric_heat_capacity_MJ_per_m3_K": 3.74, "heat_carriers": {"median_free_path_nm": 35, "median_speed_km_per_s": 5.2, "median_lifetime_ps": 6.0, "percent_of_heat_capacity_that_carries_half_the_heat": 5.7}, "heat_carriers_along_the_best_direction": {"median_speed_km_per_s": 4.8, "median_lifetime_ps": 6.1, "percent_of_heat_capacity_that_carries_half_the_heat": 3.6}, "heat_carriers_along_the_worst_direction": {"median_speed_km_per_s": 1.5, "median_lifetime_ps": 13, "percent_of_heat_capacity_that_carries_half_the_heat": 0.3}, "frequency_below_which_heat_is_carried_cm-1": {"50%": 161, "90%": 349}, "percent_of_heat_by_frequency_cm-1": {"0 to 50": 9, "50 to 100": 19, "100 to 150": 19, "150 to 200": 15, "200 to 250": 13, "250 to 300": 10, "300 to 350": 6, "350 to 400": 3, "400 to 450": 0, "450 to 500": 2, "over 500": 4}, "percent_of_heat_by_branch": {"1": 20, "2": 34, "3": 39, "4": 2, "5": 2, "6": 1, "7 to 9": 2}, "modes_that_carry_the_most_heat": [{"branch": 3, "at": "q = (0, 1/21, 1/13)", "equivalent_wavevectors": 4, "frequency_cm-1": 48, "speed_km_per_s": 8.1, "lifetime_ps": 83, "percent_of_heat": 1.6}, {"branch": 3, "at": "q = (0, 1/21, 0)", "equivalent_wavevectors": 2, "frequency_cm-1": 47, "speed_km_per_s": 8.2, "lifetime_ps": 110, "percent_of_heat": 1.2}, {"branch": 3, "at": "q = (1/11, 0, −1/11)", "equivalent_wavevectors": 2, "frequency_cm-1": 52, "speed_km_per_s": 8.3, "lifetime_ps": 74, "percent_of_heat": 0.9}, {"branch": 3, "at": "q = (1/11, 1/21, −1/11)", "equivalent_wavevectors": 4, "frequency_cm-1": 69, "speed_km_per_s": 8.2, "lifetime_ps": 47, "percent_of_heat": 0.9}, {"branch": 3, "at": "q = (1/11, 1/21, −2/143)", "equivalent_wavevectors": 4, "frequency_cm-1": 70, "speed_km_per_s": 8.1, "lifetime_ps": 46, "percent_of_heat": 0.9}, {"branch": 3, "at": "q = (1/11, 0, −2/143)", "equivalent_wavevectors": 2, "frequency_cm-1": 52, "speed_km_per_s": 8.3, "lifetime_ps": 68, "percent_of_heat": 0.9}, {"branch": 3, "at": "q = (1/11, 1/21, −24/143)", "equivalent_wavevectors": 4, "frequency_cm-1": 70, "speed_km_per_s": 8.0, "lifetime_ps": 39, "percent_of_heat": 0.6}, {"branch": 3, "at": "q = (1/11, 1/21, 9/143)", "equivalent_wavevectors": 4, "frequency_cm-1": 72, "speed_km_per_s": 7.9, "lifetime_ps": 37, "percent_of_heat": 0.6}], "heat_capacity_weighted_anharmonic_linewidth_percent_of_frequency": 0.71, "cubic_forces_at_classical_thermal_displacements_percent_of_harmonic": 17, "four_phonon_percent_of_heat_carrying_phonons_scattering": 10, "tunnelling_percent_of_conductivity": 0}, "structure": {"cell": {"a": 4.895, "b": 2.783, "c": 5.425, "beta": 126.36}, "sites": [["Co", "2a", 0, 0, 0], ["O", "4i", 0.4726, 0, 0.2129]], "relaxed_in": "r²SCAN+U+rVV10 (U = 2.3 eV on Co)", "starting_structure": "a calculated one from the Materials Project"}, "ground_state": {"method": "r²SCAN+U+rVV10", "program": "dft", "energy_above_hull_meV_per_atom": 200, "magnetic_order": "antiferromagnetic"}, "notes_on_the_results": {"notes": ["The direction of the lowest principal value lies along the normal to a and b.", "The conductivity would be 21% higher without four-phonon scattering, and 19% lower in the relaxation-time approximation. The rise without four-phonon scattering is more than those collisions' share suggests, partly since it rests on modes with little other scattering, which are sampled coarsely.", "Our own correction for the longest sound waves, which phono3py's mesh samples poorly, gives 4% of the conductivity.", "By the fitted force constants, the lowest optical mode at Γ is 528 cm⁻¹, moving the atoms mostly along a, with 100% of its kinetic energy on O; and the lowest mode of the waves that double the cell, at q = (0, 0, 1/2), is 34 cm⁻¹, moving the atoms mostly along b, with 65% of its kinetic energy on Co and 35% on O. Under 40 cm⁻¹ the fit can be off by tens of cm⁻¹, and can hide a weak instability.", "A separate calculation of its harmonic spectrum, by frozen waves, found no imaginary mode at its own wavevectors.", "The remaining notes are on the crystal's structure and ground state.", "The crystal's relaxation moved far from the starting structure.", "The crystal's structure is within 0.1 Å of space group R-3m.", "Another structure of this formula, one from our own calculations in space group Pnnm, lies 85 meV per atom below the crystal.", "Another structure of this formula, in space group C2/m, lies 52 meV per atom below the crystal."]}, "run_times": {"this_property": ["Drawing of randomly displaced supercells: 1 s on 4 vCPUs (AMD EPYC).", "r²SCAN+U+rVV10 single point, 152 runs (spin-polarised): from 10 s (24 atoms, 18 k-points) to 42 s (30 atoms, 48 k-points) on 16 vCPUs (AMD EPYC), summing to 48 min.", "r²SCAN+U+rVV10 single point, 8 runs (18 atoms, 3×3×3 k-mesh, spin-polarised): 35 to 38 s each on 4 vCPUs (AMD EPYC), summing to 4.9 min.", "PBEsol+U single point, 5 runs (6 atoms, spin-polarised): from 4 s (80 k-points, light settings) to 16 s (640 k-points) on 4 vCPUs (AMD EPYC), summing to 40 s.", "PBEsol+U search for the lowest filling of the orbitals, 2 runs (6 atoms, spin-polarised, light settings): 3 s (36 k-points) and 13 s (48 k-points) on 4 vCPUs (AMD EPYC).", "PBEsol+U relaxation, 2 runs (6 atoms, spin-polarised): 11 s (270 k-points, 2 steps) and 28 s (324 k-points, 10 steps) on 4 vCPUs (AMD EPYC).", "PBEsol+U relaxation (6 atoms, 588 k-points, spin-polarised, 2 steps): 9 s on 16 vCPUs (AMD EPYC).", "PBEsol+U single point with band energies (6 atoms, 588 k-points, bands at 518 k-points, spin-polarised): 12 s on 16 vCPUs (AMD EPYC).", "PBEsol+U single point with band energies (6 atoms, 588 k-points, bands at 24 k-points, spin-polarised): 15 s on 4 vCPUs (AMD EPYC).", "PBEsol+U DFPT permittivity and Born charges with their ground state (6 atoms, 384 k-points, 384-point k-mesh for the field's response in a reduced basis, 1,280-point k-mesh for the sum of the electric susceptibility, spin-polarised): 3.0 min on 16 vCPUs (AMD EPYC).", "phono3py and FourPhonon, phonon Boltzmann transport with three-phonon scattering and randomly sampled four-phonon processes, after a fit of force constants to given forces (3 atoms, 6,006 three-phonon q-points): 16 min on 16 vCPUs (AMD EPYC).", "Together these used 18 vCPU-hours."]}}